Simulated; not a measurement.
{"formula": "NiZnGe", "space_group": "P4/nmm", "property": "band gap", "method": {"name": "HSE06, without phonons or spin–orbit coupling", "program": "dft", "known_error": "In our tests HSE06 closed several narrow gaps, of up to 0.3 eV, and an optical one of 0.75 eV. A zero can also be false where the real crystal has a lower symmetry."}, "caution": "The crystal's structure or ground state is in some doubt; see the notes after the results.", "structure": {"origin_choice": 2, "cell": {"a": 3.869, "c": 5.631}, "sites": [["Ni", "2a", 0.75, 0.25, 0], ["Zn", "2c", 0.25, 0.25, 0.2937], ["Ge", "2c", 0.25, 0.25, 0.7362]], "relaxed_in": "r²SCAN", "starting_structure": "a calculated one from the Alexandria database"}, "values": {"band_gap_eV": 0.0}, "ground_state": {"method": "r²SCAN", "program": "dft", "energy_above_hull_meV_per_atom": 48, "band_gap_eV": 0.0, "magnetic_order": "none"}, "notes_on_the_results": {"notes": ["The remaining notes are on the crystal's structure and ground state.", "Another structure of this formula, one built by analogy with a form of MgNiGe, in space group Pnma, lies 29 meV per atom below the crystal."]}, "run_times": {"this_property": ["HSE06 single point with band energies (6 atoms, 245 k-points, bands at 9 k-points): 20 s on 16 vCPUs (Intel Xeon)."]}}